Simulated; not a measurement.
{"formula": "Ba2Sr2As2O", "space_group": "I4/mmm", "property": "infrared spectrum", "method": {"name": "r²SCAN+rVV10, from the harmonic vibrations at Γ and the Born charges, with the response to a field in r²SCAN", "program": "dft", "known_error": "In our tests of r²SCAN on 200 measured infrared and Raman lines of 41 crystals, half of the frequencies were within 1.6% and nine in ten within 7%, soft ones worst, but no intensity was compared with a measurement."}, "notes": ["By symmetry, the optical modes are 2A1g + 2Eg, seen in Raman spectra alone; 3A2u + 4Eu, seen in infrared spectra alone; and B2u, seen in neither.", "Only a few kinds of bond are examined in naming a mode's motion, so it may also stretch others.", "The lines are at their harmonic, transverse frequencies. Stability away from Γ wasn't calculated. Intensities are areas, averaged over directions and for a mole of the formula as it's written. A relative one has the largest as 100, and is null where symmetry forbids the line. Brackets give the direction of the field that is absorbed. Only the main shares of the kinetic energy are given."], "caution": "The crystal's structure or ground state is in some doubt; see the notes after the results.", "values": {"infrared_active_lines": 7, "strongest_line_cm-1": 328, "its_intensity_km_per_mol": 1237, "total_intensity_km_per_mol": 3314, "highest_polar_longitudinal_frequency_cm-1": 362, "lines": [{"frequency_cm-1": 62, "symmetry": "Eu (⊥ c)", "relative_intensity": 15, "raman_active": false, "kinetic_energy": "Ba 53%, Sr 33%"}, {"frequency_cm-1": 67, "symmetry": "Eg", "relative_intensity": null, "raman_active": true, "kinetic_energy": "Ba 87%"}, {"frequency_cm-1": 80, "symmetry": "B2u", "relative_intensity": null, "raman_active": false, "kinetic_energy": "Sr 100%"}, {"frequency_cm-1": 82, "symmetry": "A2u (∥ c)", "relative_intensity": 38, "raman_active": false, "kinetic_energy": "Ba 46%, O 28%, As 16%"}, {"frequency_cm-1": 98, "symmetry": "Eg", "relative_intensity": null, "raman_active": true, "kinetic_energy": "As 87%"}, {"frequency_cm-1": 100, "symmetry": "A1g", "relative_intensity": null, "raman_active": true, "kinetic_energy": "Ba 99%"}, {"frequency_cm-1": 103, "symmetry": "Eu (⊥ c)", "relative_intensity": 68, "raman_active": false, "kinetic_energy": "As 61%, Sr 38%"}, {"frequency_cm-1": 132, "symmetry": "A2u (∥ c)", "relative_intensity": 16, "raman_active": false, "kinetic_energy": "As 57%, Sr 39%"}, {"frequency_cm-1": 147, "symmetry": "A1g", "relative_intensity": null, "raman_active": true, "kinetic_energy": "As 99%"}, {"frequency_cm-1": 161, "symmetry": "Eu (⊥ c)", "relative_intensity": 5, "raman_active": false, "kinetic_energy": "Sr 91%"}, {"frequency_cm-1": 212, "symmetry": "A2u (∥ c)", "relative_intensity": 26, "raman_active": false, "kinetic_energy": "O 65%, Sr 23%"}, {"frequency_cm-1": 328, "symmetry": "Eu (⊥ c)", "relative_intensity": 100, "raman_active": false, "kinetic_energy": "O 90%", "motion": "stretches Sr–O"}]}, "structure": {"cell": {"a": 4.904, "c": 17.041}, "sites": [["Ba", "4e", 0, 0, 0.1717], ["Sr", "4c", 0, 0.5, 0], ["As", "4e", 0, 0, 0.3691], ["O", "2a", 0, 0, 0]], "relaxed_in": "r²SCAN+rVV10", "starting_structure": "a calculated one, made by putting other elements into a structure from the Materials Project or the Crystallography Open Database and relaxing it with the learned potential PET-OMat"}, "ground_state": {"method": "r²SCAN+rVV10", "program": "dft", "energy_above_hull_meV_per_atom": 0, "magnetic_order": "none"}, "notes_on_the_results": {"notes": ["The Born charges, as means over directions and each element's atoms, are 2.58 for Ba, 2.37 for Sr, −3.41 for As and −3.09 for O.", "The remaining notes are on the crystal's structure and ground state.", "At its size, the gap in r²SCAN+rVV10 is typically 20 to 40% too narrow, by our tests, and can be under half the real one."]}, "run_times": {"this_property": ["r²SCAN+rVV10 finite-difference Γ-point phonons with their ground state (7 atoms, 147 k-points): 47 s on 16 vCPUs (AMD EPYC).", "r²SCAN DFPT permittivity and Born charges with their ground state (7 atoms, 147 k-points, 588-point k-mesh for the density and further k-points of its own for the field's response): 43 s on 16 vCPUs (AMD EPYC).", "Together these used 24 vCPU-minutes."]}}